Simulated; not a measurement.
{"material": "PtSe₂ on SnS₂", "family": "stacked monolayers of unlike semiconductors", "design": {"first": "SnS2", "second": "PtSe2"}, "what": "The band offsets of one monolayer on another. The barrier for an electron is the second sheet's conduction edge less the first's, and for a hole the first's valence edge less the second's. Where a sheet's two faces are of different elements, the one named last faces the other sheet. A polar sheet's free structure may be given either way up. No sheet's stability was tested. Structures are Cartesian, in Å.", "method": "Each free sheet is relaxed in r²SCAN+rVV10 within its structure type, after a rough relaxation in PBEsol. Its band edges against the vacuum are HSE06's, with r²SCAN's shift by spin–orbit coupling. A slightly strained common cell, relaxed in r²SCAN+rVV10, adds the dipole that joining makes. It stands for a twisted or incommensurate stack, on which the spacing and binding depend. The sheets' mixing of states and screening of each other are left out, as are excitons, and an alloy is one ordered cell. All is in VASP, without spin polarisation.", "check_against_measurements": {"summary": "No barrier for electrons was scored against a measurement in this family. Five between dichalcogenides of Mo, W or Pt were missed by 0.07 eV on average (Baranowski 2017, Li 2021, Catanzaro 2023, Zhao 2024, Zhang 2025). The one that was found for another sheet, from MoS₂ into BN, is converted from two measurements for holes that disagree (Xing 2020, Huberich 2026), and the calculation is 1.3 eV under their mean. The barrier for holes failed its check, mostly through doubtful measurements that it missed by up to 2.8 eV, as from WSe₂ into SnS₂ (Zribi 2019). It was 0.4 to 0.5 eV too small into BN from three dichalcogenides (Ulstrup 2019, Sushko 2020, Magorrian 2022), and 0.4 too large from MoSe₂ into PbI₂ (Xiao 2020). From WS₂ into GaS it is 0.97 eV, against 0.58 for stoichiometric GaS and 0.92 for a sulphur-poor film (Lu 2021). The least change below is a guess from those misses. No binding energy was checked.", "properties": {"barrier for electrons": {"bar": "unchecked", "least_change_taken_as_resolved": "0.6 eV"}}, "failed": {"barrier for holes": "an error in a change of 1.12 eV, against a bar of 0.35 and 1.07 for predicting no change, mostly through three doubtful measurements among nine"}}, "first": {"name": "SnS2", "formula": "SnS2", "structure_type": "octahedra, like CdI₂", "edges_against_the_facing_vacuum_eV": {"r2SCAN": {"valence": -7.094, "conduction": -5.125}, "HSE06": {"valence": -7.396, "conduction": -4.936}, "HSE06_with_spin_orbit_shift": {"valence": -7.391, "conduction": -4.934}}, "edges_in_this_cell's_zone": ["0.28 Å⁻¹ from Γ", "M"], "gap_eV": 2.457, "least_direct_gap_eV": 2.74, "vacuum_rise_from_far_to_facing_side_eV": 0.0, "before_relaxing": {"symbols": ["S", "Sn", "S"], "cell": [[3.4892, 0.0, 0.0], [-1.7446, 3.021736, 0.0], [0.0, 0.0, 16.753491]], "positions": [[-0.0, 2.014491, 7.0], [0.0, 0.0, 8.376745], [1.7446, 1.007245, 9.753491]]}, "relaxed": {"symbols": ["S", "Sn", "S"], "cell": [[3.656027, 0.0, 0.0], [-1.828014, 3.166213, 0.0], [0.0, 0.0, 16.933342]], "positions": [[-0.0, 2.110808, 7.0], [-0.0, 0.0, 8.466671], [1.828014, 1.055404, 9.933342]]}}, "second": {"name": "PtSe2", "formula": "PtSe2", "structure_type": "octahedra, like CdI₂", "edges_against_the_facing_vacuum_eV": {"r2SCAN": {"valence": -5.928, "conduction": -4.34}, "HSE06": {"valence": -6.099, "conduction": -4.167}, "HSE06_with_spin_orbit_shift": {"valence": -5.895, "conduction": -4.154}}, "edges_in_this_cell's_zone": ["Γ", "0.49 Å⁻¹ from Γ"], "gap_eV": 1.741, "least_direct_gap_eV": 2.075, "vacuum_rise_from_far_to_facing_side_eV": 0.0, "before_relaxing": {"symbols": ["Se", "Pt", "Se"], "cell": [[3.6608, 0.0, 0.0], [-1.8304, 3.170346, 0.0], [0.0, 0.0, 16.888908]], "positions": [[-0.0, 2.113564, 7.0], [0.0, 0.0, 8.444454], [1.8304, 1.056782, 9.888908]]}, "relaxed": {"symbols": ["Se", "Pt", "Se"], "cell": [[3.688999, 0.0, 0.0], [-1.844499, 3.194767, 0.0], [0.0, 0.0, 16.65252]], "positions": [[-0.0, 2.129845, 7.0], [-0.0, 0.0, 8.32626], [1.844499, 1.064922, 9.65252]]}}, "alignment": "type II, with electrons in SnS₂ and holes in PtSe₂, 0.92 eV apart", "barriers_from_first_into_second_eV": {"electron": 0.816, "hole": -1.532}, "stack": {"principal_strains": [[0.0045, 0.0045], [-0.0045, -0.0045]], "spacing_A": 3.447, "rigid_binding_meV_per_A2": 13.25, "rise_of_second_sheet_by_the_dipole_eV": 0.037, "before_relaxing": {"symbols": ["S", "Sn", "S", "S", "Sn", "S", "S", "Sn", "S", "S", "Sn", "S", "S", "Sn", "S", "S", "Sn", "S", "S", "Sn", "S", "Se", "Pt", "Se", "Se", "Pt", "Se", "Se", "Pt", "Se", "Se", "Pt", "Se", "Se", "Pt", "Se", "Se", "Pt", "Se", "Se", "Pt", "Se"], "cell": [[9.716654, 0.0, 0.0], [4.858328, 8.41487, 0.0], [0.0, 0.0, 22.924862]], "positions": [[9.716655, 5.609914, 7.0], [11.104748, 7.212746, 8.466671], [9.022608, 7.613454, 9.933342], [9.022608, 2.003541, 7.0], [10.410701, 3.606373, 8.466671], [8.328561, 4.007082, 9.933342], [6.246421, 4.40779, 7.0], [7.634514, 6.010621, 8.466671], [5.552374, 6.41133, 9.933342], [5.552374, 0.801417, 7.0], [6.940468, 2.404249, 8.466671], [4.858327, 2.804957, 9.933342], [2.776187, 3.205665, 7.0], [4.164281, 4.808497, 8.466671], [11.798795, 5.209206, 9.933342], [6.940468, 8.014163, 7.0], [3.470234, 1.202124, 8.466671], [1.388093, 1.602833, 9.933342], [13.186889, 6.812038, 7.0], [0.0, 0.0, 8.466671], [7.634514, 0.400709, 9.933342], [10.026654, 5.779913, 15.924862], [12.108795, 6.180621, 14.598602], [10.720702, 7.783453, 13.272342], [7.250467, 3.375664, 15.924862], [9.332608, 3.776373, 14.598602], [7.944515, 5.379205, 13.272342], [4.47428, 0.971416, 15.924862], [6.556421, 1.372124, 14.598602], [5.168328, 2.974956, 13.272342], [6.556421, 6.982037, 15.924862], [8.638561, 7.382746, 14.598602], [2.392141, 0.570708, 13.272342], [3.780234, 4.577789, 15.924862], [5.862374, 4.978497, 14.598602], [4.474281, 6.581329, 13.272342], [10.720701, 2.17354, 15.924862], [3.086187, 2.574249, 14.598602], [11.414749, 4.17708, 13.272342], [12.802841, 8.184161, 15.924862], [0.31, 0.17, 14.598602], [8.638561, 1.772832, 13.272342]]}, "relaxed": {"symbols": ["S", "Sn", "S", "S", "Sn", "S", "S", "Sn", "S", "S", "Sn", "S", "S", "Sn", "S", "S", "Sn", "S", "S", "Sn", "S", "Se", "Pt", "Se", "Se", "Pt", "Se", "Se", "Pt", "Se", "Se", "Pt", "Se", "Se", "Pt", "Se", "Se", "Pt", "Se", "Se", "Pt", "Se"], "cell": [[9.716654, 0.0, 0.0], [4.858328, 8.41487, 0.0], [0.0, 0.0, 23.043347]], "positions": [[9.716257, 5.609507, 7.002681], [11.10467, 7.213193, 8.463768], [9.020267, 7.612551, 9.929058], [9.022554, 2.004323, 7.0], [10.410602, 3.60553, 8.462751], [8.329674, 4.003774, 9.927059], [6.246243, 4.406645, 7.000551], [7.634281, 6.010783, 8.463627], [5.559144, 6.410077, 9.924903], [5.552485, 0.801462, 7.000613], [6.941369, 2.405061, 8.461494], [4.854529, 2.802955, 9.918555], [2.775824, 3.206115, 7.000296], [4.163086, 4.808162, 8.460764], [11.800589, 5.214432, 9.924182], [6.941263, 8.014396, 7.000711], [3.470998, 1.201376, 8.462096], [1.38524, 1.606836, 9.927996], [13.186597, 6.812157, 7.000527], [-0.000407, 0.000558, 8.460281], [7.633276, 0.398462, 9.929607], [10.02639, 5.779393, 16.043347], [12.108488, 6.180507, 14.707359], [10.720701, 7.782079, 13.368757], [7.24884, 3.375629, 16.042386], [9.333004, 3.775791, 14.705879], [7.944563, 5.382981, 13.370544], [4.474939, 0.971347, 16.042559], [6.5567, 1.371729, 14.706546], [5.172205, 2.977212, 13.382033], [6.556839, 6.983245, 16.042787], [8.639154, 7.382776, 14.706699], [2.395769, 0.566687, 13.370999], [3.780111, 4.577671, 16.042283], [5.862946, 4.978869, 14.708223], [4.468813, 6.581283, 13.374191], [10.721094, 2.173927, 16.041847], [3.086118, 2.574552, 14.706765], [11.412127, 4.173632, 13.373572], [12.802986, 8.183554, 16.041787], [0.309472, 0.170387, 14.704845], [8.639839, 1.775795, 13.369083]]}}, "run_times": ["r²SCAN+rVV10 relaxation of a free sheet in VASP, on 9×9 k-points, 2 runs (3 atoms): 256 to 258 s each on 16 vCPUs (AMD EPYC, Intel Xeon).", "r²SCAN and HSE06 bands of a free sheet in VASP, on 18×18 k-points (3 atoms): 174 s on 16 vCPUs (Intel Xeon).", "r²SCAN bands of a free sheet with spin–orbit coupling in VASP, on 36×36 k-points (3 atoms): 240 s on 16 vCPUs (Intel Xeon).", "r²SCAN and HSE06 bands of a free sheet in VASP, on 12×12 k-points (3 atoms): 101 s on 16 vCPUs (AMD EPYC).", "r²SCAN bands of a free sheet with spin–orbit coupling in VASP, on 24×24 k-points (3 atoms): 111 s on 16 vCPUs (AMD EPYC).", "r²SCAN+rVV10 search for the stack's spacing in VASP, on 3×3 k-points (42 atoms): 970 s on 16 vCPUs (AMD EPYC).", "r²SCAN+rVV10 relaxation of the stack in VASP, on 3×3 k-points (42 atoms): 861 s on 16 vCPUs (AMD EPYC).", "r²SCAN+rVV10 energy and dipole of the stack in VASP, on 3×3 k-points (42 atoms): 629 s on 16 vCPUs (Intel Xeon).", "r²SCAN+rVV10 energy and dipole of the stack's lower sheet in VASP, on 3×3 k-points (21 atoms): 323 s on 16 vCPUs (Intel Xeon).", "r²SCAN+rVV10 energy and dipole of the stack's upper sheet in VASP, on 3×3 k-points (21 atoms): 408 s on 16 vCPUs (Intel Xeon)."]}